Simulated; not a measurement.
{"formula": "Sr2FeOsO6", "space_group": "Fm-3m", "property": "orbital make-up of the electronic states", "method": {"name": "r²SCAN+U (U = 2.5 eV on Fe), with Löwdin's projections of the states", "program": "our DFT code", "known_error": "In our tests on eleven compounds of Cr to Ni, VASP's U, which acts on other orbitals than our DFT code's, gave the d states 1 to 9 points more of the valence edge, in one made the lowest empty state another band's, and moved the d states' centre up by up to 0.4 eV and the anion's p down by up to 0.6 in the five where those were compared, while another choice of orbitals often changes a share by 10 to 60% of itself."}, "notes": ["Our DFT code projects the states on free atoms' orbitals, made orthogonal by Löwdin's method, and our own script averages over energy, so counts and shares are approximate.", "A shell's centre is the mean energy of the middle 80% of its filled states, over all its element's atoms, and its marks are the means around their 10% and 90% points. Its count includes its share of the bonds, so a formally empty shell has one too.", "What a shell has below the lowest energy that is counted, as in the 2s bands of N, O and F, is left out, so its count can be short.", "Energies are from the valence-band top, and states are counted down to −12 eV. A shell may have gaps between its marks, so its centre is a mean and needn't be a level. Weight in a distant band can pull a mark far out, and the centre too.", "The U lowers the filled states of the shell that it acts on and raises the empty ones, so these figures depend on its size.", "The shares of the highest filled and the lowest empty state are means over any states that are degenerate with them. Those within 0.3 eV can differ, since a flatter band nearby can outweigh that state.", "The rest of the states lies in shells that aren't named, such as most elements' outer s, or in no orbital, as between the atoms. Most metals' empty p shells aren't projected on, so their neighbours' counts and shares take in part of that weight.", "The empty d shell of Sr is projected on for the shares, and not for the counts.", "The d shell of Sr is wide enough to take in part of the neighbours' states, so its weight in the filled states can be too high.", "These states are calculated without spin–orbit coupling, which would split Os 5d.", "The remaining notes are on the crystal's structure and ground state.", "A real form can lie above another if it is made at high pressure or temperature. DFT can also misrank two forms, as r²SCAN puts rutile above anatase, and hcp Co above bcc.", "The magnetic orders were compared without spin–orbit coupling, which is strong on Os, and can change which is lowest.", "r²SCAN+U can choose the wrong magnetic order, or give one to a crystal that really has none."], "caution": "The crystal's structure or ground state is in some doubt; see the notes after the results.", "structure": {"cell": {"a": 7.88}, "sites": [["Sr", "8c", 0.25, 0.25, 0.25], ["Fe", "4a", 0, 0, 0], ["Os", "4b", 0.5, 0.5, 0.5], ["O", "24e", 0.2531, 0, 0]], "relaxed_in": "r²SCAN+U (U = 2.5 eV on Fe)", "starting_structure": "a calculated one from the Materials Project"}, "values": {"filled_shells": {"Fe 3d": {"electrons_per_atom": 5.7, "centre_eV": -6.94, "lower_mark_eV": -8.6, "upper_mark_eV": -3.0}, "Os 5d": {"electrons_per_atom": 5.3, "centre_eV": -5.06, "lower_mark_eV": -7.6, "upper_mark_eV": -0.6}, "O 2p": {"electrons_per_atom": 5.1, "centre_eV": -4.13, "lower_mark_eV": -7.2, "upper_mark_eV": -2.0}}, "shares_within_0.3_eV_of_the_valence_band_top_percent": {"O 2p": 51, "Os 5d": 44, "Sr 4d": 2, "the rest": 1}, "shares_within_0.3_eV_of_the_conduction_band_bottom_percent": {"Os 5d": 44, "Fe 3d": 28, "O 2p": 24, "Sr 4d": 3, "the rest": 2}, "shares_of_the_highest_filled_state_percent": {"O 2p": 53, "Os 5d": 44, "Sr 4d": 2, "the rest": 1}, "shares_of_the_lowest_empty_state_percent": {"Os 5d": 38, "Fe 3d": 38, "O 2p": 20, "Sr 4d": 3, "the rest": 1}}, "ground_state": {"method": "r²SCAN+U", "program": "our DFT code", "energy_above_hull_meV_per_atom": 8, "magnetic_order": "antiferromagnetic"}, "notes_on_the_results": {"notes": ["The remaining notes are on the crystal's structure and ground state.", "The crystal lies 8 meV per atom above another structure of this formula, one from our own calculations in space group I4/m.", "In its magnetic order, a distortion strains the crystal by up to 0.8%, which is averaged out in the structure that is given.", "The crystal has moments on Os, which has no U, and in our tests on such compounds the gap in r²SCAN+U was typically a third of HSE06's."]}, "run_times": {"this_property": ["Our DFT code, r²SCAN+U single point with density of states, 2 runs (20 atoms, 144 k-points, 700-point k-mesh for the density of states, spin-polarised): 44 to 52 s each on 16 vCPUs (AMD EPYC).", "Of these, the runs added for the analysis of the shells (methods run: r²SCAN+U) used 14 vCPU-minutes.", "Of these, the runs added for the analysis of the band edges (methods run: r²SCAN+U) used 12 vCPU-minutes.", "A calculation may also rest on runs that weren't added for it."]}}